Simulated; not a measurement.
{"formula": "InCrS3", "space_group": "Cmc2_1", "property": "relaxed structure and formation energy", "method": {"name": "r²SCAN+rVV10", "program": "dft", "known_error": "On layered crystals in our tests, it missed measured formation enthalpies by 0.08 eV per atom and volumes by 1.9% on average. Its competing phases and elements may have used any of our builds. Put on one zero, their energies agreed within 0.13 meV per atom in nine of ten, but about one magnetic run in fifty ended in another state."}, "notes": ["A learned potential took the relaxation's first steps, and DFT finished it. No distortion of lower symmetry was looked for, except any that an order of spins or orbitals brings, so the crystal may be unstable against one.", "The hull is built from a list of measured and predicted phases of these elements, in the same method. Most of those were relaxed by a learned potential and then loosely by DFT, which in a few left the potential's cell as it was.", "In our tests the cohesive energies of 22 transition metals missed by 0.4 eV per atom on average, and a compound carries its elements' errors in proportion.", "A label such as S1 counts that element's sites, in the structure's order.", "The formation energy is relative to fcc In, antiferromagnetic bcc Cr and orthorhombic S₈.", "Our list of phases has no other structure of this formula, so none was compared.", "Its gap is called direct or indirect in the zone of the magnetic cell, which is twice as large as the crystal's primitive cell and folds its bands.", "Without a U, the gap in r²SCAN+rVV10 of a compound with moments on an open d shell can be several times too narrow.", "r²SCAN+rVV10 can choose the wrong magnetic order, or give one to a crystal that really has none."], "values": {"formation_energy_eV_per_atom": -0.846, "energy_above_hull_meV_per_atom": 69, "cohesive_energy_eV_per_atom": 3.97, "band_gap_eV": 1.33, "gap_is_direct": false, "least_direct_gap_eV": 1.66, "density_g_per_cm3": 4.26, "volume_Å3_per_atom": 20.52, "magnetic_order": "antiferromagnetic", "kind_of_order_is_decided_in_this_method": true, "net_moment_μB_per_formula_unit": 0.0, "dimensions_of_bonding": 2, "is_polar": true, "nearest_neighbours_Å": {"In–S": 2.4, "Cr–S": 2.42}, "neighbours": {"In": "4 S (1 at 2.40, 2 at 2.44 and 1 at 2.56 Å) [InS₄, with angles of 90, 100, 119 and 131°]", "Cr": "6 S at 2.42 to 2.50 Å [CrS₆ octahedron, angles 81 to 101°]", "S1": "1 In at 2.40 Å and 2 Cr at 2.42 Å", "S2": "3 Cr (1 at 2.47 and 2 at 2.50 Å) and 1 In at 2.56 Å", "S3": "1 Cr at 2.44 Å and 2 In at 2.44 Å"}, "shortest_distances_of_other_pairs_Å": {"In–Cr": 3.48, "In–In": 3.74, "Cr–Cr": 3.74}, "lowest_mixture_of_other_formulas": [{"formula": "Cr2S3", "space_group": "R-3", "share_of_atoms": 0.5, "formation_energy_eV_per_atom": -1.059, "structure_is_from": "the Materials Project"}, {"formula": "In2S3", "space_group": "I4_1/amd", "share_of_atoms": 0.5, "formation_energy_eV_per_atom": -0.772, "structure_is_from": "the Materials Project"}], "energy_above_that_mixture_meV_per_atom": 69}, "structure": {"cell": {"a": 3.737, "b": 17.846, "c": 6.153}, "sites": [["In", "4a", 0, 0.1178, 0], ["Cr", "4a", 0, 0.3276, 0.0499], ["S", "4a", 0, 0.1069, 0.3892], ["S", "4a", 0, 0.2337, 0.7544], ["S", "4a", 0, 0.435, 0.2948]], "relaxed_in": "r²SCAN+rVV10", "before_relaxation": {"source": "a calculated one from the Alexandria database", "space_group": "Cmc2_1", "cell": {"a": 3.762, "b": 18.85, "c": 6.188}, "sites": [["In", "4a", 0, 0.1244, 0], ["Cr", "4a", 0, 0.3235, 0.0492], ["S", "4a", 0, 0.1139, 0.3911], ["S", "4a", 0, 0.2343, 0.7536], ["S", "4a", 0, 0.4261, 0.2925]]}}, "notes_on_the_results": {"notes": ["Through its 4 S, In shares edges with 2 Cr, and corners with 2 In (In–S–In 100°) and 3 Cr. Through its 6 S, Cr shares edges with 2 In and 2 Cr, and corners with 3 In and 4 Cr (Cr–S–Cr 132°).", "The strongest bonds, judged by their lengths, form layers, and the shortest contact between those is S–S at 3.64 Å."]}, "run_times": {"relaxation_and_ground_state": ["The learned potential PET-OMat, first guess at the structure, which DFT may not use (10 atoms): 13 s on 4 vCPUs (AMD EPYC).", "r²SCAN+rVV10 single point, 6 runs: from 8 s (10 atoms, 48 k-points, light settings) to 16 s (20 atoms, 24 k-points, spin-polarised, light settings) on 4 vCPUs (AMD EPYC), summing to 77 s.", "r²SCAN+rVV10 single point, 4 runs (20 atoms, 24 k-points, spin-polarised, light settings): 5 to 9 s each on 16 vCPUs, summing to 29 s.", "r²SCAN+rVV10 relaxation, 5 runs (spin-polarised): from 9 s (10 atoms, 48 k-points, 3 steps) to 38 s (20 atoms, 120 k-points, 5 steps) on 16 vCPUs (AMD EPYC), summing to 84 s.", "r²SCAN+rVV10 single point with band energies, 3 runs (20 atoms, 120 k-points, spin-polarised): from 26 s (bands at 17 k-points) to 48 s (bands at 63 k-points) on 16 vCPUs, summing to 1.8 min.", "Together these used 64 vCPU-minutes."]}}